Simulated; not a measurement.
{"formula": "Y6Zn2Ga", "space_group": "Immm", "property": "optical response and colour of a metal", "method": {"name": "r²SCAN", "program": "dft", "known_error": "In our tests on 21 metals, its reflectance near 633 nm missed the measured one by 4 percentage points in the median, but by 19 to 28 in copper, TiN and AuAl₂, and in an earlier test by 38 in VN."}, "notes": ["The spectrum is that of independent particles, without local fields or spin–orbit coupling. The free electrons' damping isn't calculated, but taken as 0.1 eV. The transitions between bands are smeared by 0.1 eV, and their lifetimes, which would smooth peaks and dips, are left out.", "A reflectance is a flat surface's at normal incidence, and the colour is that of its mirror reflection in daylight. They and ε are means over polarisations. The film is free-standing and has that mean ε, and the sunlight is AM1.5G. The sphere is far smaller than the wavelength, and a value for a range is a mean over photon energy.", "The lowest plasmon is taken as the first energy at which ε₁ rises through zero with an ε₂ under 2, or under 5 if that zero is sharp. The strongest peak of energy loss can lie far higher. Over 8 eV ε₁ often grazes zero, so the plasmon can be many eV wide, and another zero could have counted. Its energy hasn't been tested against measurement."], "values": {"unscreened_plasma_energy_of_free_electrons_eV": 1.69, "least_unscreened_plasma_energy_over_polarisations_eV": 1.39, "polarisation_of_plasmon_and_onset": "along c", "lowest_plasmon_eV": 12.7, "interband_onset_eV": null, "reflectance_percent": {"450 nm": 50, "550 nm": 53, "633 nm": 59, "650 nm": 59}, "permittivity_at_633_nm": {"ε1": -6.2, "ε2": 17}, "interband_ε2": {"0.5 eV": 67, "0.75 eV": 46, "1 eV": 32, "1.25 eV": 30, "1.5 eV": 24, "2 eV": 16, "3 eV": 8.6, "5 eV": 5.2}, "plasmonic_quality_−ε1/ε2_at_633_nm": 0.36, "colour_CIELAB": {"L*": 79, "a*": 3, "b*": 5, "C*": 6}, "sunlight_absorbed_by_an_opaque_piece_percent": 42, "daylight_through_a_10_nm_film_percent": 32, "width_of_hyperbolic_range_eV": 0.0, "absorption_of_a_small_sphere_in_water_um2_per_um3": {"400 to 700 nm": 23, "700 to 1350 nm": 5.4}, "mean_interband_ε2_from_800_to_2500_nm": 38}, "structure": {"cell": {"a": 9.744, "b": 9.809, "c": 10.04}, "sites": [["Y", "8l", 0, 0.21, 0.1783], ["Y", "8m", 0.3041, 0, 0.2413], ["Y", "8n", 0.3226, 0.2681, 0], ["Zn", "4e", 0.1385, 0, 0], ["Zn", "4i", 0, 0, 0.3763], ["Ga", "2b", 0, 0.5, 0.5], ["Ga", "2d", 0.5, 0, 0.5]], "relaxed_in": "r²SCAN", "starting_structure": "a calculated one from the Alexandria database"}, "ground_state": {"method": "r²SCAN", "program": "dft", "energy_above_hull_meV_per_atom": 51, "magnetic_order": "none"}, "notes_on_the_results": {"notes": ["The free electrons' plasma energy is 1.69 eV (1.8 along a, 1.4 along b and 1.8 along c). The plasmon is given for light polarised along c, where the crystal conducts best. That polarisation's ε₁ first rises through zero at 0.31 eV, but with an ε₂ of 113 that is too damped to count as a plasmon. The lowest zero that is sharp, or has little loss, is the plasmon at 12.70 eV.", "For light polarised along c, the ε₂ of the transitions between bands is already over 1 at 0.3 eV, the lowest energy that is looked at, so no onset is given. A clear window, in which it stays under 1 just above the plasmon, is looked for only where the plasmon lies under 5 eV.", "At 633 nm, depending on the polarisation, it reflects 60% along a, 56% along b and 62% along c, a contrast of 6 points.", "The absorption of a small sphere of it in water has no strong, clear peak between 0.5 and 5 eV, but rises to 80 μm² per μm³ by 5 eV. The sphere's plasmon needs ε₁ near −3.5 and a small ε₂.", "From 0.3 eV, the lowest energy that is looked at, to 1.38 eV, ε₁ is negative for one polarisation and positive for another, and that is the widest of several such stretches. But to count as hyperbolic it has to be larger in size than ε₂ in both, and no such range is 0.05 eV wide. Within that stretch it comes nearest at 0.88 eV, where ε is −1.7 + 35i along a, 8.2 + 38i along b and −12 + 36i along c."]}, "run_times": {"this_property": ["r²SCAN single point with independent-particle optics (18 atoms, 5×5×5 k-mesh, 295 bands, k·p interpolation between the k-points): 55 s on 16 vCPUs (AMD EPYC)."]}}